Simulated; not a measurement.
{"formula": "Sr4Fe3MoO12", "space_group": "P4/mmm", "property": "refractive index and optical absorption", "method": {"name": "r²SCAN+U by independent particles, moved to HSE06's gap, without excitons, local fields, phonons or spin–orbit coupling", "program": "dft", "known_error": "We have no test on magnets, and in our tests on 54 other crystals with direct gaps over 1.2 eV, it missed the refractive index measured below the gap by 3% on average."}, "notes": ["HSE06 can hold up moments and open a false gap in a compound that is really a metal, as many with one d electron or a mixed valence are.", "The onsets share the error of HSE06's gap. In our tests on 44 magnetic insulators of 3d metals, HSE06 missed the measured gap, mostly an edge of absorption, by 0.7 eV on average, and was usually too wide.", "The remaining notes are on the crystal's structure and ground state.", "In our tests on oxides, the gap in r²SCAN with a U missed measured ones by 0.5 eV on average, and was about as often too wide as too narrow.", "r²SCAN+U can choose the wrong magnetic order, or give one to a crystal that really has none."], "caution": "Some of these results are doubtful; see the notes after them.", "structure": {"cell": {"a": 5.517, "c": 7.929}, "sites": [["Sr", "4i", 0, 0.5, 0.236], ["Fe", "1a", 0, 0, 0], ["Fe", "1b", 0, 0, 0.5], ["Fe", "1c", 0.5, 0.5, 0], ["Mo", "1d", 0.5, 0.5, 0.5], ["O", "2g", 0, 0, 0.2476], ["O", "2h", 0.5, 0.5, 0.2606], ["O", "4j", 0.2577, 0.2577, 0], ["O", "4k", 0.2565, 0.2565, 0.5]], "relaxed_in": "r²SCAN+U (U = 2.5 eV on Fe and 2.7 eV on Mo)", "starting_structure": "a calculated one from the Materials Project"}, "values": {"refractive_index_at_long_wavelengths": 2.67, "electronic_permittivity": 7.12, "refractive_index_at_589_nm": 2.14, "refractive_index_at_589_nm_by_polarisation": {"across c": 1.95, "along c": 2.6}, "birefringence_at_long_wavelengths": 0.42, "birefringence_at_589_nm": 0.647, "abbe_number": null, "onset_of_direct_absorption_at_1_per_μm_eV": 1.24, "onset_above_band_gap_eV": 0.24, "onset_of_direct_absorption_at_10_per_μm_eV": 1.55, "direct_absorption_at_589_nm_per_μm": 15, "efficiency_of_an_ideal_solar_cell_0.5_μm_thick_by_direct_absorption_percent": 24.5}, "ground_state": {"method": "r²SCAN+U", "program": "dft", "energy_above_hull_meV_per_atom": 8, "magnetic_order": "ferrimagnetic"}, "notes_on_the_results": {"notes": ["Every transition is moved up by 0.69 eV, which makes the least direct gap 1.22 eV, as in HSE06. The band gap in HSE06 is 1.01 eV, and without phonons nothing is absorbed between the two.", "The transition across r²SCAN+U's least direct gap, at R, is weak: its Kane energy 2|p|²/m is 0.76 eV, as a mean over polarisations (1.1 across c and 0.00 along c). The first transition at that point whose mean Kane energy is 1 eV or more lies 0.37 eV higher.", "Some polarisation reaches 1 per μm at 1.23 eV, and at 1.60 eV all of them do, a spread of 0.37 eV. By axis, it is first reached at 1.23 eV across c and 1.60 eV along c.", "Up to 8 eV, the mean ε₂, smoothed, has peaks of 7.9 at 1.7 eV and 7.1 at 4.4 eV.", "Light of 589 nm lies above the direct gap, so the index there is the real part of a complex one, which we haven't tested and which can change fast with the wavelength. The mean index rises by 0.1176 from 656 to 486 nm, for an Abbe number of 9.7, which doesn't count, since the crystal absorbs at or near those wavelengths.", "Sunlight (AM1.5G) offers 47.9 mA/cm² above the band gap of 1.01 eV, of which a film 500 nm thick on a mirror, with no reflection at its front, absorbs 37.5 by direct transitions. With only the radiative loss of a perfect absorber with that gap, a film's efficiency would be 24.5%. That is as uncertain as the absorption near the edge.", "The shift exceeds the gap that it corrects, so the strength of the absorption near the edge is uncertain. Where that absorption is strong, the index is uncertain too, even at long wavelengths. In a magnet one shift for all transitions is crude, and those within an ion's own shell, which colour many such crystals, are missing."]}, "run_times": {"this_property": ["HSE06 single point with band energies (20 atoms, 32 k-points, bands at 2 k-points, spin-polarised): 51 s on 16 vCPUs (AMD EPYC).", "r²SCAN+U single point with independent-particle optics, 2 runs (20 atoms, 192 k-points, spin-polarised): 35 s (1 k-point for the optics, 66 empty bands) and 12 min (95 empty bands) on 16 vCPUs (AMD EPYC).", "Together these used 3.4 vCPU-hours."]}}